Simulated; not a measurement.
{"formula": "AcP3N6", "space_group": "Ibam", "property": "effective masses", "method": {"name": "r²SCAN without spin–orbit coupling or phonons, as the bare bands' conductivity masses, averaged over each edge's carriers at 300 K", "program": "The DFT code and BoltzTraP2 26.3.1", "known_error": "In our tests against HSE06 with spin–orbit coupling, r²SCAN's mean masses were 8% off for the electrons of 12 semiconductors and 13% off for the holes of nine, which were mostly too light."}, "notes": ["A carrier's mass is the harmonic mean over directions.", "The distance to the next band is the least at one k-point, among the states within 0.1 eV of the edge.", "Coordinates of k are in the reciprocal axes of the conventional cell.", "The remaining notes are on the crystal's structure and ground state.", "The gap in r²SCAN is typically 20 to 30% too narrow, by our tests."], "values": {"electron_mass_mₑ": 0.74, "electron_masses_by_direction_mₑ": {"along c": 0.54, "along a": 0.82, "along b": 1.0}, "electron_density_of_states_mass_mₑ": 0.75, "effective_density_of_conduction_states_at_300_K_per_cm3": 1.6e+19, "conduction_bottom_at": "Γ", "distance_to_the_next_conduction_band_eV": 1.0, "hole_mass_mₑ": 1.2, "hole_masses_by_direction_mₑ": {"along c": 0.56, "along b": 1.5, "along a": 19}, "hole_density_of_states_mass_mₑ": 3.4, "effective_density_of_valence_states_at_300_K_per_cm3": 1.6e+20, "valence_top_at": "near k = (0, 0.63, 0)", "distance_to_the_next_valence_band_eV": 0.39}, "structure": {"cell": {"a": 6.945, "b": 9.472, "c": 8.795}, "sites": [["Ac", "4a", 0, 0, 0.25], ["P", "4b", 0.5, 0, 0.25], ["P", "8j", 0.1095, 0.3174, 0], ["N", "8j", 0.0513, 0.1624, 0], ["N", "16k", 0.1487, 0.4065, 0.1503]], "relaxed_in": "r²SCAN", "starting_structure": "a calculated one from the Alexandria database"}, "ground_state": {"method": "r²SCAN", "program": "dft", "energy_above_hull_meV_per_atom": 192, "magnetic_order": "none"}, "run_times": {"this_property": ["r²SCAN single point with band energies, 5 runs (20 atoms, 32 k-points): from 9 s (bands at 38 k-points) to 39 s (bands at 320 k-points) on 16 vCPUs, summing to 2.0 min.", "r²SCAN single point with band energies (20 atoms, 32 k-points, bands at 1 k-point): 11 s on 4 vCPUs (AMD EPYC).", "BoltzTraP2, band interpolation and Boltzmann transport (20 atoms, 3 bands, 494 irreducible k-points): 6 s on 4 vCPUs (AMD EPYC).", "Together these used 33 vCPU-minutes."]}}